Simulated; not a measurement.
{"formula": "YScO2(O2)", "space_group": "Cm", "property": "point defect", "of": {"defect": "Y vacancy"}, "method": {"name": "r²SCAN supercell at one k-point, searched from several starting structures in PBEsol, corrected for its size, and set against HSE06's band edges", "program": "VASP 6.6.1, with our DFT code for the band edges and the permittivity, and pydefect 0.10.1 for the correction"}, "notes": ["Charges from +3 to −3 were calculated, in a supercell of 78 atoms whose images lie 9.8 Å apart. There, at one mean-value k-point, away from Γ, VASP relaxed 29 defect structures with PBEsol, and then, with r²SCAN, the best at each charge that the defect held. A relaxation stops, often at its first step in the second functional, once it is predicted to gain under 4 meV more in the first or 8 meV in the second, and that gain is counted. One that runs out of steps may have up to 50 meV left. The size correction (after Kumagai and Oba) uses a static permittivity of 11.9 to 13.9 by axis.", "Each charge's spin was chosen at a k-point that splits degenerate levels, and in PBEsol unless another came close there, so a higher one may be the true one. Only the nearest neighbours are listed, so longer bonds may be left out. HSE06 often makes so wide a gap too narrow, by a few tenths of an eV or, in the widest, by over 2 eV, so levels may lie further from one edge or both than is given, and one just inside the true gap may be missed. The edges' error also passes into the formation energies of charged states, and of those with a shallow or localised carrier.", "The remaining notes are on the crystal's structure and ground state.", "The gap in r²SCAN is typically 20 to 30% too narrow, by our tests."], "caution": "Some of these results are doubtful; see the notes after them.", "structure": {"cell": {"a": 6.687, "b": 3.558, "c": 5.945, "beta": 96.06}, "sites": [["Y", "2a", 0, 0, 0], ["Sc", "2a", 0.3608, 0, 0.4551], ["O", "2a", 0.038, 0, 0.3874], ["O", "2a", 0.3278, 0, 0.0969], ["O", "2a", 0.5855, 0, 0.7637], ["O", "2a", 0.7762, 0, 0.6639]], "relaxed_in": "r²SCAN", "starting_structure": "a calculated one from the Alexandria database"}, "values": {"host_band_gap_eV": 5.45, "stable_charges": null, "transition_levels": [{"charges": "+2/+1", "above_valence_band_eV": null, "below_conduction_band_eV": null}], "formation_energy_with_fermi_level_at_valence_band_top_eV": {"+2": 2.4, "+1": null}, "formation_energy_with_fermi_level_in_mid_gap_eV": null, "growth_for_these_energies": {"chemical_potentials_from_elements_at_0_K_eV": {"Y": -9.7}, "in_equilibrium_with": ["the phases into which the crystal would decompose, in its place", "solid Sc₂O₃ from the Materials Project", "solid Y₃ScO₆ (structure by analogy)"]}, "unpaired_electrons": {"+2": 3}}, "ground_state": {"method": "r²SCAN", "program": "our DFT code", "energy_above_hull_meV_per_atom": 76, "magnetic_order": "none"}, "notes_on_the_results": {"notes": ["Aligned by the mean electrostatic potential, HSE06's valence-band top lies 0.82 eV below r²SCAN's, and its conduction-band bottom 0.52 eV above r²SCAN's, whose gap is 4.11 eV with the supercell's settings. Unless it is said below, a deep level stays put while those edges move, so its depth changes by that edge's shift.", "The level (+2/+1) isn't given: a further electron may well be held like the one before it, but this method can't show how deeply. Whatever that state's energy, the charges +2 and 0 cross 0.67 eV above the valence-band top and 4.78 eV below the conduction-band bottom. The charges' crossing (0/−3) lies 1.55 eV above the valence-band top.", "At a charge of 0, with three unpaired electrons and 62% of the atoms' spin on four O, its 7 nearest O (at first 2.21 to 2.37 Å away) move about 0.1 Å outwards. At a charge of +2, with three unpaired electrons and 83% of the atoms' spin on seven O, one O atom nearby moves 1.2 Å, and then has 1 O at 1.35 Å. At a charge of −3, its 7 nearest O (at first 2.21 to 2.37 Å away) move about 0.15 Å outwards. At a charge of −2 the defect has the localised hole. It is shared by two O that were already bonded, and hold 51% and 31% of its orbital. Their bond shortens from 1.46 to 1.35 Å. The first O's bond to Sc, of 2.15 Å, lengthens by 0.09 Å, and its 2 bonds to Y, of 2.30 to 2.95 Å, lengthen by between 0.11 and 0.15 Å.", "By these energies the crystal can't form from O₂ at 1000 K and 1 bar (−1.10 eV for O), so, of the growths that its competing phases allow, the one that needs the least of that gas is taken, whether or not it is the best. These energies put the crystal 71 meV per atom above its competing phases of other formulas, so it is taken as level with them, which narrows the chemical potentials' range or fixes them.", "The following capture's numbers are only for information, and aren't settled, since the energy of one of its two charges isn't. At a charge of −2 the defect can capture an electron from the conduction-band bottom, which frees 3.29 eV. The atoms then move, by 2.5 amu^½ Å in mass-weighted distance, and give 1.26 eV to phonons, so the emission peaks at 2.04 eV. Of that relaxation, 0.35 eV is the correction for the cell's size, mostly for the ions' polarisation beyond it. The motion and its forces are only those within the cell. By the forces that set off that motion, the phonons' mean energy is 80 meV, and so the Huang–Rhys factor is 16. That makes the band 0.75 eV wide at half its height in the cold, and 0.78 eV at 300 K. The two states' parabolas cross 0.82 eV up, which is the classical barrier to capture without light. Any error in HSE06's gap passes into these energies.", "These further numbers aren't settled. States at a charge of +3 and +1 aren't counted, since this method can't put a further, loosely held hole on the same footing as the trapped first one. If they are counted, then by r²SCAN's own states, at +3, +2, +1, 0, −1, −2 and −3, without the trapped one, (+3/+2) lies 0.55 eV above the valence-band top, and the metastable (+2/+1) lies 1.24 eV above the valence-band top.", "Two or more of the vacancy's holes can bond the anions around it in many ways, and the search began from few of those. In our tests on cations' vacancies a wider one lowered some states by over 1 eV, and changed the stable charges of 25 of 38, mostly by adding a positive one low in the gap. So at the charges that hold that many holes the energy may be too high, and a stable charge or a level may be missing or wrong. Whether a charge more negative than +1 is stable isn't known, since that turns on an energy that this method can't give.", "These numbers aren't settled, and are only for information. The charges that came out stable are +2, 0, −2 and −3. With the Fermi level at the valence-band top, the formation energy came out at 7.60 eV or less at a charge of +1, 3.74 eV at 0, 5.06 eV at −1, 6.24 eV at −2 and 8.40 eV at −3. A bound isn't a run's energy, but that of the next charge with a weakly bound carrier added. A localised carrier's energy is from an orbital of the distorted cell without it, and moves with its band edge from r²SCAN to HSE06. Counted from the valence-band top, the runs put the level (+2/0) at 0.67 eV, the level (0/−2) at 1.25 eV and the level (−2/−3) at 2.16 eV. In mid-gap the formation energy came out at 0.22 eV.", "No growth is in equilibrium with so unstable a crystal. Its own atoms' chemical potentials are on average 0.07 eV higher than those that are used, and one element's may be many times that, which would shift the formation energies, but not the levels."], "on_the_method": {"known_error": "This sort of defect wasn't checked systematically, but donors' levels deeper than 0.1 eV were 0.4 eV from measured ones on average, and anion vacancies' 0.6 eV; formation energies were 0.5 eV off for Schottky and Frenkel pairs, nearly all in halides, and a like calculation of neutral oxygen vacancies was 0.8 eV off."}}, "run_times": {"this_property": ["Our DFT code, r²SCAN single point (6 atoms, 128 k-points): 7 s on 4 vCPUs (Intel Xeon 6975P-C).", "Our DFT code, HSE06 single point with band energies (6 atoms, 100 k-points, bands at 5 k-points): 29 s on 16 vCPUs (AMD EPYC).", "Our DFT code, r²SCAN single point with band energies (6 atoms, 288 k-points, bands at 4 k-points): 7 s on 4 vCPUs (AMD EPYC).", "Our DFT code, r²SCAN DFPT Γ-point phonons, permittivity and Born charges with their ground state (6 atoms, 128 k-points, further k-points of its own for the field's response): 10 s on 16 vCPUs (AMD EPYC).", "pydefect, finite-size charge corrections, 43 runs: 2 to 7 s each on 4 vCPUs, summing to 1.7 min.", "Its runs, timed or not, include those on the perfect crystal, and any on an element, but not those behind its hull of competing phases."]}}